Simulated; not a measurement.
{"formula": "Co5Ir3", "space_group": "C2/c", "property": "Mössbauer parameters", "of": {"nucleus": "193Ir"}, "method": {"name": "r²SCAN", "program": "dft", "known_error": "These runs use the DFT code's usual PAW data, as the ground state did."}, "notes": ["The hyperfine field rests on the calculated magnetic order, leaves out its orbital and dipolar parts, which can be as large, and isn't given as a value. It has hardly been tested at this nucleus, and may be several times off.", "Spin–orbit coupling is left out, which can move the gradients at and beside Ir. In our tests it moved some heavy elements' by next to nothing, and Bi's in Bi₂Se₃ by over half.", "The gradients are those of the magnetic state, whose order, uneven filling of the orbitals or slight distortion can give a site a gradient or an asymmetry that the structure's symmetry forbids.", "Where the asymmetry is near 1, the signs and Vzz's axis say little.", "The remaining notes are on the crystal's structure and ground state.", "r²SCAN puts the magnetic metals Cr, Fe and Co too low in energy beside many of their compounds, so one that has been made can seem unstable, most of all where that element is among its competing phases.", "r²SCAN can give a metal moments that are too large, or that the real one lacks, and can choose the wrong order."], "structure": {"cell": {"a": 9.819, "b": 9.059, "c": 4.908, "beta": 116.07}, "sites": [["Co", "4e", 0, 0.0421, 0.25], ["Co", "8f", 0.1269, 0.29, 0.4979], ["Co", "8f", 0.2471, 0.0426, 0.7382], ["Ir", "4e", 0, 0.5409, 0.25], ["Ir", "8f", 0.1256, 0.2034, 0.0057]], "relaxed_in": "r²SCAN", "starting_structure": "a calculated one from the Alexandria database"}, "values": {"sites": {"Ir1": {"isomer_shift_mm_per_s": 0.73, "quadrupole_splitting_mm_per_s": -0.62, "Vzz_1e21_V_per_m2": -3.59, "asymmetry": 0.85, "Vzz_axis": "along c", "contact_hyperfine_field_T": null}, "Ir2": {"isomer_shift_mm_per_s": 0.73, "quadrupole_splitting_mm_per_s": 0.43, "Vzz_1e21_V_per_m2": 2.48, "asymmetry": 0.87, "Vzz_axis": "at 70° to its shortest bond (to Co)", "contact_hyperfine_field_T": null}}, "mean_isomer_shift_mm_per_s": 0.73}, "ground_state": {"method": "r²SCAN", "program": "dft", "energy_above_hull_meV_per_atom": 34, "magnetic_order": "ferromagnetic"}, "notes_on_the_results": {"notes": ["The parameters are for atoms at rest. Velocities are for the γ ray of 73 keV. The splitting has the sign of eQVzz, for the ground level's tabulated quadrupole moment Q of +751 mb (Stone, IAEA, INDC(NDS)-0833, 2021). A site's number counts its element's sites in the structure's order.", "At Ir1 the calculation gives a contact hyperfine field of −88.3 T, counted as positive along the crystal's net spin moment.", "At Ir2 the calculation gives a contact hyperfine field of −107.5 T, counted as positive along the crystal's net spin moment.", "By Löwdin's projections in the DFT code, Ir1's d orbitals hold 8.00 electrons, and dxy + dx²−y² − (dxz + dyz)/2 − dz² is +0.13, with z along the axis of Vzz; Ir2's d orbitals hold 8.04 electrons, and dxy + dx²−y² − (dxz + dyz)/2 − dz² is +0.07, with z along the axis of Vzz. These counts move charge from anions to cations, so they compare only between sites with like neighbours, and to about 0.03 electron. A positive imbalance makes Vzz more positive, but uneven p orbitals, which aren't counted, often outweigh it.", "The isomer shift is against Ir metal, from the density at the nucleus by a straight line that is fitted to the measured shifts of 7 sites. So few sites make the known error itself unsure, and five of them are complex ions, which we calculated in salts of our own choice."]}, "run_times": {"this_property": ["r²SCAN single point with electric field gradients (16 atoms, 1,008 k-points, spin-polarised): 2.5 min on 16 vCPUs (Intel Xeon).", "r²SCAN single point with electric field gradients on a coarser k-mesh as a check (16 atoms, 486 k-points, spin-polarised): 2.0 min on 16 vCPUs (Intel Xeon).", "r²SCAN single point (16 atoms, 486 k-points, spin-polarised): 2.4 min on 16 vCPUs (AMD EPYC).", "Together these used 1.8 vCPU-hours."]}}